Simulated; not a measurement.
{"film": "amorphous In–Ga–Zn oxide (In:Ga:Zn = 2:1:2)", "defect": "one added O", "series": "Added O atoms in amorphous In–Ga–Zn oxide (In:Ga:Zn = 2:1:2), from site to site", "method": "Plane-wave PAW DFT in our DFT code, at the one k-point (¼, ¼, ¼) and at the film's own fixed lattice. r²SCAN found the structures, with the middle of a smooth cutoff at 330 eV in the searches and then at 540 eV. HSE06, DD-PBE0 and HISS are single points at those structures, at 510 eV. DD-PBE0 has 1/ε∞ = 0.265 of exact exchange, by the film's calculated ε∞, and HISS is a double range-separated hybrid. An even number of electrons was relaxed without spin, and then tested for a lower magnetic state in r²SCAN, but in the hybrids only at a peroxide's saddles with a narrow gap. \"HSE06, relaxed\" is no single point, but has each structure converged again in HSE06. At each charge DFT relaxed starting structures about the site. Where a first round of those gave a form of the wanted sort, with an even number of electrons, a learned potential proposed more. The lowest form of that sort was taken, which needn't be the lowest in the cell. Where hops were searched, it then settled, step by step, into any lower minimum that it reaches with its charge kept, either over less than 0.2 eV or, if that minimum is no hop away, by a way no higher than its lowest hop. The film wasn't annealed about it. At −2 the added O is an oxide ion like the rest, and is taken to be the one that is left over when all O are matched to the perfect film's sites by the least movement. At 0 two O are bonded, as a peroxide. The first starts lay within about 3.5 Å of the chosen O, and were followed wherever they relaxed to. The charge −1, which has one hole within 4.2 Å of the added O, was searched from their forms. A single hole counts as trapped if two atoms have at least 0.45 of its spin in r²SCAN, by Hirshfeld's moments. r²SCAN tends to spread a hole, and to distort the film too little about it. It may find none where a hybrid would, and the hybrids' single points may bind one too weakly. That, or a missed form, would make the correlation energy U too low. So a hole was also relaxed in HSE06 directly, with the metals pushed back from one O near the defect, and the spin set there. It began from r²SCAN's lowest minimum, or from the form with no hole, and r²SCAN's starts may include its result. In \"HSE06, relaxed\", levels and comparisons between sites take the lower of the two forms, unless that hole went over 4.2 Å away. Where it's over 0.1 eV the lower, those comparisons leave out the other methods' values that involve this charge, as a film's means always do. They leave out those values in every method where HSE06's hole didn't stay at the defect, and r²SCAN's lies over 0.2 eV above one that spread or went elsewhere. A formation energy has the Fermi level at the same method's conduction edge, counts O from ½O₂ at rest, and has Kumagai and Oba's correction for a charge's images. A level (q/q′) is the Fermi level at which those charges' lowest forms tie. Unless they say otherwise, levels are counted from the same method's conduction edge in the perfect cell, with its atoms at rest, so a positive one is in the band. The valence edge is that cell's highest filled level, and a level under it means that the holes would rather be in the band. Two charges' forms may lie at different places, and what is calculated from both then includes the energy of that move. The edges are from a 2×2×2 mesh through Γ. Electrons that spread over more than a quarter of the atoms are the band's, and give no value. Atoms' charges and spins, lengths and harmonic wavenumbers are r²SCAN's, the last with all but the defect's own atoms held. A free energy adds the ideal gases, those atoms' modes and an O₂'s spin states, less the chosen O's three modes for each O of the film that those atoms include or replace, and no other change in the film's vibrations or edges. To see whether the glass itself had relaxed, each of r²SCAN's forms was undone and relaxed, which can miss a gain. A form one hop away wasn't, and may include one. It's the end of a hop that was recorded, and others may end lower. In, Ga and Zn count as bonded to O, F or N within 2.65, 2.35 and 2.5 Å, and to Cl within 0.35 more. Two anions are bonded within 2.1 Å, or 2.3 with Cl. A metal's count of O leaves out an added O₂. Its bond to O is broken or made if it passes that length by 0.15 Å on both sides. Coordinates are in Å from the middle of the defect's anions, or from the O that has most of a lone hole, as are a form's distances to the chosen site and to other forms. The film's change leaves out any atom that is added or taken out, with its bonds.", "film's_making": "The film is modelled by 7 cubic, periodic and stoichiometric cells of 161 atoms, with no surface and no hydrogen of their own. A learned potential cooled each from a melt, at 10 K/ps from 1,900 to 700 K, at no pressure. 1 more of this film's cells was dropped for beginning to crystallise. r²SCAN relaxed the cells to zero pressure, though a cube keeps a shear stress of about 1 GPa, and aged them: it put a vacancy (neutral, and +2) or a proton at each O, or a hydride beside each metal atom, relaxed, undid that and relaxed again, and kept any form that was over 0.04 eV lower with no O–O or metal–metal bond. A wider search can still find lower ones. A sputtered or ALD film isn't made so, and its structure may differ.", "known_errors": "At 30 sites of ten such defects in three compositions, r²SCAN's search was repeated with up to twice the starts and other random shakes. Of their 55 forms, 51 kept their energy within 0.05 eV. The other four differed by 0.3 to 0.5 eV (20 to 35% of r²SCAN's mean gap), two each way, so a search can miss a lower form. In cells four times as large, relaxed again in r²SCAN at the lower cutoff and with no new search, 55 formation energies moved by 0.13 eV, and 39 levels by 0.12 (root mean squares; both about 9% of that gap). Those of charged added O, of two holes and of two trapped electrons moved by up to 0.5. At the same structures, 16 r²SCAN levels differed in VASP by 0.04 eV, and 47 formation energies by 0.08 (root mean squares; 3 and 6% of that gap). From each method's conduction edge, 27 two-electron levels of added O, and of N, F or Cl in an O's place, lay on average 0.60 eV higher in r²SCAN than in the RPA with G₀W₀'s edge, and 0.42 higher in HSE06 (20 and 14% of G₀W₀'s gap). DD-PBE0's and HISS's differed from the RPA's by 2 and 4% of it (root mean squares).", "lab_check": "No energy or level of this defect in an amorphous film was compared with a measurement, so those and their trends with composition are unchecked. We found no sound measured energy of a peroxide of In, Ga or Zn. In crystals, the enthalpies of making Li₂O₂, SrO₂ and BaO₂ from their metals' oxides and O₂ were compared with measured ones, at 298 K and with r²SCAN's harmonic modes. HSE06's were too high by 0.29 eV for each added O (a root mean square; 49% of their size), which misses our bar of 0.2 eV, DD-PBE0's by 49%, HISS's by 41% and r²SCAN's by 27%. HSE06's changes between metals were off by 17% of the measured changes, within our bar of 50%. HSE06's gap of amorphous InGaZnO₄ is 21% under measured ones, and DD-PBE0's and HISS's are 8 to 9% over.", "cell": {"atoms": "In28 Ga14 Zn28 O91", "side_Å": 12.72, "film's_density_g/cm³": 6.03}, "site": "cell 4, site 117, an O that was chosen at random, apart from its cell's others", "cell's_gap_eV": {"r²SCAN": 1.25, "HSE06": 2.37, "DD-PBE0": 3.21, "HISS": 3.31, "HSE06, relaxed": 2.43}, "calculated_static_permittivity_in_the_correction": 13.2, "charges": [{"charge": "0", "starting_structures": "42", "it_is": "a peroxide ion", "bonds": ["O–O at 1.485 Å"], "its_anions": [{"atom": "O", "its_metals_(and_how_many_O_each_has)": "Zn at 1.99 Å (4 O), Zn at 1.99 Å (5 O)", "Bader_charge_e": -0.7}, {"atom": "O", "its_metals_(and_how_many_O_each_has)": "Zn at 1.96 Å (5 O), In at 2.24 Å (6 O)", "Bader_charge_e": -0.72}], "from_the_chosen_site_Å": 3.52, "film's_change": {"furthest_move": "O by 0.87 Å", "move_over_0.5_Å": "1 O and 1 Zn", "bonds_broken": "1 In–O and 3 Zn–O", "bonds_made": "1 In–O and 1 Zn–O"}, "atoms_within_3.5_Å_xyz": "O -0.33 0.66 -0.05; O 0.33 -0.66 0.05; Zn 0.98 2.14 0.14; Zn 0.94 -1.53 -1.61; Zn -1.62 0.90 -1.55; In 1.69 -0.74 1.83; Zn -1.94 -1.80 -0.31; O 2.18 1.44 1.62; O -3.11 -0.23 -0.51; O 0.29 0.03 3.16; O -0.88 -2.60 -1.73; O -1.90 -2.13 1.63", "its_own_atoms'_wavenumbers_cm⁻¹": [870, 497, 448, 288, 223, 217], "formation_energy_eV": {"r²SCAN": 0.31, "HSE06": 0.43, "DD-PBE0": 0.41, "HISS": 0.29, "HSE06, relaxed": 0.44}, "to_add_for_a_free_energy_eV": {"against": "0.2 bar of O₂"}}, {"charge": "−1", "starting_structures": "8, of which 5 spread the hole over many atoms and 2 trapped their charge on other atoms", "its_anions": [{"atom": "O", "its_metals_(and_how_many_O_each_has)": "Zn at 1.94 Å (4 O), Zn at 1.96 Å (5 O), In at 2.48 Å (6 O)", "Bader_charge_e": -0.96, "spin": 0.54}], "atoms_with_at_least_0.1_of_the_hole's_spin": [{"atom": "O", "its_metals_(and_how_many_O_each_has)": "Zn at 1.94 Å (4 O), Zn at 1.96 Å (5 O), In at 2.48 Å (6 O)", "Bader_charge_e": -0.96, "spin": 0.54, "is_the_defect's_own_atom": true}, {"atom": "O", "its_metals_(and_how_many_O_each_has)": "Zn at 1.90 Å (5 O), In at 2.14 Å (6 O), Zn at 2.17 Å (5 O)", "Bader_charge_e": -1.07, "spin": 0.36, "from_the_first_Å": 2.22, "is_the_defect's_own_atom": false}], "from_the_chosen_site_Å": 3.73, "film's_change": {"furthest_move": "O by 1.10 Å", "move_over_0.5_Å": "2 O and 2 Zn", "bonds_broken": "1 In–O and 4 Zn–O", "bonds_made": "1 In–O and 3 Zn–O"}, "atoms_within_3.5_Å_xyz": "O 0.00 0.00 0.00; Zn 1.63 1.04 -0.09; Zn -0.83 -0.09 -1.77; O 0.99 -1.98 -0.16; In -2.39 0.28 0.59; O -1.81 1.53 -1.10; O -2.35 -1.30 -0.77; O 0.77 2.79 0.33; Zn -1.01 -2.73 -0.51; Ga -0.70 2.97 -0.81; O 2.90 0.35 1.34; O 1.05 -1.09 2.92; O 0.41 0.80 -3.21; In 2.36 -1.84 1.48; In -0.91 -1.68 2.87", "formation_energy_eV": {"r²SCAN": 0.3, "HSE06": 0.52, "DD-PBE0": 0.15, "HISS": 0.13, "HSE06, relaxed": 0.49}, "of_which_the_images'_correction_in_r²SCAN_eV": 0.08, "the_hole_as_it_relaxed_in_HSE06_directly,_with_that_method's_lengths_and_spins": {"its_anions": [{"atom": "O", "its_metals_(and_how_many_O_each_has)": "Zn at 2.09 Å (5 O), Zn at 2.17 Å (5 O), In at 2.19 Å (5 O)", "spin": 0.7}], "atoms_with_at_least_0.1_of_the_hole's_spin": [{"atom": "O", "its_metals_(and_how_many_O_each_has)": "Zn at 2.09 Å (5 O), Zn at 2.17 Å (5 O), In at 2.19 Å (5 O)", "spin": 0.7, "is_the_defect's_own_atom": true}, {"atom": "O", "its_metals_(and_how_many_O_each_has)": "Zn at 1.91 Å (5 O), Zn at 1.93 Å (4 O), Zn at 1.97 Å (4 O)", "spin": 0.18, "from_the_first_Å": 2.55, "is_the_defect's_own_atom": false}], "from_the_chosen_site_Å": 3.46, "from_the_other_charges'_forms_Å": {"0": 5.2, "−2": 0.3}, "film's_change": {"furthest_move": "O by 1.12 Å", "move_over_0.5_Å": "1 O and 3 Zn", "bonds_broken": "2 In–O and 3 Zn–O", "bonds_made": "2 Zn–O"}, "formation_energy_eV": {"HSE06, relaxed": 0.84}}}, {"charge": "−2", "starting_structures": "39", "it_is": "an oxide ion", "its_anions": [{"atom": "O", "its_metals_(and_how_many_O_each_has)": "Zn at 2.02 Å (5 O), Zn at 2.06 Å (4 O), In at 2.13 Å (5 O), In at 2.25 Å (6 O)", "Bader_charge_e": -1.29}], "from_the_chosen_site_Å": 3.6, "film's_change": {"furthest_move": "O by 1.40 Å", "move_over_0.5_Å": "2 O, 5 Zn and 1 In", "bonds_broken": "1 In–O and 3 Zn–O", "bonds_made": "1 In–O and 2 Zn–O"}, "atoms_within_3.5_Å_xyz": "O 0.00 0.00 0.00; Zn -1.34 1.07 -1.07; Zn 0.89 -1.37 -1.25; In 0.41 1.80 1.07; In -0.72 -1.46 1.54; O -0.35 -2.68 -0.24; O -0.23 0.43 2.69; O -2.54 -0.68 -1.27; O 2.67 -0.74 -0.93; O 0.21 2.84 -0.79; O -2.51 1.68 0.53; O -0.78 1.40 -2.89; Zn -1.54 -2.29 -1.87; Zn 3.14 1.09 -0.31", "its_own_atoms'_wavenumbers_cm⁻¹": [509, 410, 350], "formation_energy_eV": {"r²SCAN": -0.64, "HSE06": -0.68, "DD-PBE0": -1.4, "HISS": -1.47}, "of_which_the_images'_correction_in_r²SCAN_eV": 0.37, "to_add_for_a_free_energy_eV": {"against": "0.2 bar of O₂"}}], "between_the_charges'_forms_in_r²SCAN_Å": {"0 and −1": 1.3, "0 and −2": 5.2, "−1 and −2": 4.7}, "levels_from_the_conduction_edge_eV": {"(0/−2)": {"r²SCAN": -0.48, "HSE06": -0.55, "DD-PBE0": -0.91, "HISS": -0.88}, "(0/−1)": {"r²SCAN": -0.01, "HSE06": 0.09, "DD-PBE0": -0.26, "HISS": -0.16, "HSE06, relaxed": 0.05}, "(−1/−2)": {"r²SCAN": -0.94, "HSE06": -1.2, "DD-PBE0": -1.56, "HISS": -1.6}}, "those_levels_over_the_valence_edge_eV": {"(0/−2)": {"r²SCAN": 0.78, "HSE06": 1.82, "DD-PBE0": 2.31, "HISS": 2.43}, "(0/−1)": {"r²SCAN": 1.25, "HSE06": 2.46, "DD-PBE0": 2.96, "HISS": 3.14, "HSE06, relaxed": 2.48}, "(−1/−2)": {"r²SCAN": 0.31, "HSE06": 1.17, "DD-PBE0": 1.66, "HISS": 1.71}}, "correlation_energy_U,_the_second_electron's_level_less_the_first's_eV": {"r²SCAN": -0.93, "HSE06": -1.29, "DD-PBE0": -1.3, "HISS": -1.43}, "stablest_of_these_charges_at_the_conduction_edge,_before_any_hop": {"r²SCAN": "−2", "HSE06": "−2", "DD-PBE0": "−2", "HISS": "−2"}, "those_methods_agree_on_it": true, "notes": ["At charge −2, relaxing in HSE06 led to another structure, with a move of 0.7 Å, so that has no value.", "At charge −1, r²SCAN's search also reached a form that is 0.16 eV lower, but isn't counted, as it traps its charge on other atoms.", "HSE06's relaxation of the perfect film moved an atom by 0.7 Å, so its formation energies may include a change of the film's own."], "note_on_the_runs": "A run of rough relaxations has up to four, with the time of all and the steps of the longest.", "run_times": ["rough r²SCAN relaxations of a search, in our DFT code, 33 runs (161 to 162 atoms): 192 to 1,178 s each on 4 vCPUs (AMD EPYC, Intel Xeon).", "relaxations with a learned potential, and not DFT, 2 runs (162 atoms): 8 s each on one shared H100.", "r²SCAN relaxation and single point, in our DFT code, 5 runs (161 to 162 atoms): 154 to 625 s each on 8 vCPUs (AMD EPYC, Intel Xeon).", "single points in HSE06, DD-PBE0, HISS, with the search for lower states, in our DFT code, 3 runs (162 atoms): 41 to 114 s each on one H100.", "HSE06 relaxation and single point, in our DFT code, 4 runs (162 atoms): 22 to 65 s each on one H100.", "r²SCAN force constants by finite differences, in our DFT code, 3 runs (161 to 162 atoms): 213 to 1,409 s each on 8 vCPUs (AMD EPYC, Intel Xeon).", "the molecule O₂ in each method, in our DFT code (2 atoms): 48 s on one H200.", "rough r²SCAN relaxations of a search, in our DFT code (161 atoms): 46 s on 8 vCPUs (AMD EPYC).", "r²SCAN relaxation and single point, in our DFT code (161 atoms): 18 s on one H200.", "single points in HSE06, DD-PBE0, HISS, with the search for lower states, in our DFT code (161 atoms): 37 s on one H200.", "HSE06 relaxation and single point, in our DFT code (161 atoms): 30 s on one H200.", "single points in r²SCAN, HSE06, DD-PBE0, HISS, with the search for lower states, in our DFT code (161 atoms): 116 s on one H200.", "single points in HSE06, with the search for lower states, in our DFT code (161 atoms): 42 s on one H200."]}